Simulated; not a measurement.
{"material": "amorphous SiO₂/largely crystalline HfO₂ with an oxide layer of 50% Nb and 50% Tm, at 10.9×10¹⁴ cations/cm²", "family": "thinner and thicker dipole layers between amorphous silica and largely crystalline hafnia", "design": {"dopant": "Nb", "codopant": "Tm", "share": 50, "cations": 12}, "added_cations_1e14_per_cm2": {"Nb": 5.44, "Tm": 5.44}, "method": "Learned potentials made this structure. NEP89 quenched the two films, and PET-MAD relaxed them, and then, with every mass set to 25 u, melted the middle of the stack at 5000 K, held it at 3200 K for 4.5 ps, cooled it to 1400 K in 9 ps and then to 100 K, and relaxed it. r²SCAN in our DFT code at 500 eV (PAW, Γ point, dipole correction) then relaxed it for up to 12 steps, towards 0.12 eV/Å. Atoms tagged 0 stayed where the potentials put them, and those tagged 2 moved as one body. The undoped stacks' and crystalline oxides' values were calculated beforehand in our DFT code, with the same PAW files. A threshold shift is the vacuum step of a blank, which is the same stack with a layer of HfO₂, less this stack's. The learned potential is poor for open 4f shells, so it melted Lu in place of Tm, and only the DFT relaxation tells the two apart. There Tm is trivalent, with its 4f electrons held in the core, so their levels are left out of the gap. The blank's layer has as many cations as this one. What HSE06 adds to the blank is taken from a blank with eight. No cell was tested for whether bonds still join the silica to the hafnia.", "check_against_measurements": "At this dose the method failed its check. With La, Al and Y, mean shifts from the blank were 0.37 V off, where predicting no shift gives 0.29, though the three came out in the measured order. From the stack with no layer, which wasn't the check's zero, they were 0.20 V off. The measured values were interpolated or scaled from other doses, and the other elements and quantities are unchecked at this one. No measured shift was compared for Nb. No measured shift was compared for Tm.", "limits": "There is no silicon channel, gate metal or fixed charge, and the layer was put at the interface by hand. The potentials have no explicit long-range electrostatics. PET-MAD's energies favour large dipoles more than r²SCAN's do, so it probably exaggerates differences between layers. The slab's free faces can set its gap. The melt's height is fixed by an assumed volume for each oxide, which the added thickness mostly repeats.", "note": "This is one small glass. Its step scatters from glass to glass by 0.6 to 1.2 V, depending on the layer, so only the mean of many is a prediction. A state's shares are as our DFT code divides it among the atoms, and another division would give other shares.", "caution": "Some of these results are doubtful; see the notes after them.", "zero_of_the_shifts": "The blank only adds HfO₂ to HfO₂, which should shift nothing, yet its vacuum step lies 0.41 ± 0.05 V from that of the stack with no layer, for an unknown cause. So the zero of these shifts is unsure by about that much, and those from the blank were mostly more negative than the measured ones. This layer's mean shift is negative from the blank and positive from the stack with no layer, so the calculation doesn't show which way it moves a threshold.", "threshold_shift_of_all_cells_V": {"mean": -0.107, "standard_error": 0.078, "cells": 128, "mean_from_the_stack_with_no_layer": 0.303}, "r2SCAN": {"vacuum_step_hafnia_less_silica_eV": -3.397, "slab_gap_eV": 1.55, "highest_filled_state_shares": {"O": 0.94, "Si": 0.04, "Hf": 0.0, "Nb": 0.0, "Tm": 0.02}, "lowest_empty_state_shares": {"O": 0.34, "Si": 0.0, "Hf": 0.1, "Nb": 0.54, "Tm": 0.02}, "threshold_shift_V": 1.453, "largest_force_left_eV_per_angstrom": 0.246, "dopants": {"Nb": {"effective_coordination_number": 4.26, "oxygen_bond_angstrom": 1.894, "share_of_its_oxygens_on_Si": 0.12, "share_of_its_oxygens_on_Hf": 0.65}, "Tm": {"effective_coordination_number": 5.21, "oxygen_bond_angstrom": 2.183, "share_of_its_oxygens_on_Si": 0.33, "share_of_its_oxygens_on_Hf": 0.41}}, "Si_O_Si_bridges": 41, "oxygens_on_one_Si": 14, "O_O_bonds": 0}, "structure_from_the_learned_potentials": {"cell_angstrom": [10.5, 10.5, 31.0], "elements": "O O O O O Si Si O O O O O O O Si O O Si O O O Si Si Si Si O O Si O O O Si O Si O O O O O O O Si O O O Si O Si O O Si Si O O Si O Si O O Si Si O O O Si O Si O O Si O Si Hf Hf Hf Hf Hf O O O O Hf O O Hf O Hf Hf Hf O O O O Hf O Hf O O O O O O O O O O O O O O O Hf Hf O Hf O Hf O O O Hf O Hf O O O O Hf O Hf O Hf Hf Hf O O O O O O O O O Hf O O O Nb O O Tm Nb Nb O Tm Tm O Nb O O O O Nb O O O O O Tm O Tm O O O O O O Tm Nb O", "tags": "111011110011111000011110100010110000011011011000010000010010110001100001212121212122212122111222111222212211211212212212111122111111212212212211111111111111111111111111111111111111", "positions_angstrom": [[1.679, 6.818, 12.822], [7.223, 7.86, 11.428], [2.251, 4.585, 10.024], [6.349, 4.383, 5.799], [6.908, 9.067, 9.141], [1.06, 2.61, 15.523], [2.129, 2.55, 12.831], [5.153, 6.083, 11.71], [3.03, 7.819, 6.151], [0.044, 4.913, 8.53], [0.42, 0.553, 9.587], [7.625, 5.187, 11.216], [6.655, 6.662, 14.783], [3.719, 2.169, 13.356], [8.103, 7.395, 14.485], [4.617, 9.996, 6.32], [5.6, 1.878, 5.805], [1.66, 4.864, 8.586], [2.139, 3.711, 7.554], [2.528, 3.142, 16.072], [2.476, 7.451, 10.394], [6.506, 1.409, 11.425], [2.482, 8.716, 9.487], [7.954, 4.515, 6.063], [6.531, 6.386, 10.989], [3.749, 8.804, 8.5], [10.024, 2.492, 7.485], [2.183, 3.877, 5.933], [5.472, 2.17, 10.41], [4.959, 3.397, 7.879], [7.476, 2.602, 11.98], [8.438, 3.805, 11.347], [3.728, 3.622, 5.503], [8.817, 10.15, 6.199], [9.662, 0.844, 5.468], [1.021, 2.878, 5.337], [1.15, 9.013, 8.498], [5.654, 0.688, 12.612], [6.392, 6.5, 9.363], [2.187, 6.271, 7.991], [9.502, 3.945, 12.56], [1.943, 0.938, 10.082], [5.723, 0.973, 8.278], [9.307, 8.916, 10.169], [7.516, 6.494, 18.058], [6.803, 7.678, 8.35], [1.872, 5.429, 5.524], [10.202, 9.527, 8.982], [5.679, 7.827, 7.181], [2.607, 10.017, 10.469], [5.149, 3.364, 6.251], [10.038, 2.383, 5.857], [9.385, 9.998, 7.701], [8.171, 4.303, 7.679], [5.798, 0.552, 6.696], [3.156, 1.673, 9.162], [9.48, 3.697, 8.427], [8.848, 3.365, 5.317], [0.167, 9.585, 14.634], [4.233, 8.568, 6.986], [7.714, 9.139, 10.538], [9.03, 3.277, 9.931], [7.244, 10.468, 6.316], [8.555, 5.945, 5.547], [9.135, 7.288, 6.266], [2.104, 4.139, 12.844], [4.732, 2.097, 8.934], [8.223, 7.359, 7.625], [0.26, 7.228, 6.444], [1.817, 6.752, 6.479], [8.934, 8.699, 5.465], [4.308, 0.598, 13.455], [0.909, 1.337, 25.247], [10.17, 1.513, 21.476], [3.503, 3.087, 24.162], [3.033, 8.398, 21.32], [8.751, 6.587, 24.138], [1.23, 1.192, 20.087], [2.387, 4.836, 23.866], [6.22, 6.017, 20.546], [7.632, 4.838, 23.854], [0.062, 5.016, 21.611], [4.874, 3.091, 25.635], [7.316, 10.081, 25.672], [6.168, 1.336, 25.258], [8.903, 6.284, 21.968], [3.504, 6.589, 24.159], [5.142, 1.085, 21.61], [8.749, 10.087, 24.138], [2.06, 3.085, 25.683], [9.46, 4.751, 19.898], [7.928, 8.936, 13.92], [8.655, 7.905, 15.953], [6.168, 4.837, 25.255], [10.118, 3.087, 25.614], [0.913, 4.834, 25.249], [8.911, 3.152, 21.969], [3.259, 9.962, 13.295], [1.017, 6.656, 21.272], [4.913, 1.343, 23.676], [4.914, 8.337, 23.675], [7.317, 6.587, 25.67], [2.059, 6.587, 25.675], [4.0, 1.59, 19.93], [7.633, 8.336, 23.851], [10.16, 1.34, 23.657], [3.527, 3.024, 21.98], [6.102, 3.252, 21.247], [10.161, 8.341, 23.659], [4.911, 3.002, 17.214], [4.024, 8.062, 19.682], [6.17, 8.334, 25.254], [10.204, 8.22, 21.542], [7.316, 3.088, 25.672], [0.912, 8.338, 25.246], [3.525, 6.62, 22.092], [3.502, 10.09, 24.158], [4.872, 10.09, 25.63], [0.28, 8.845, 17.981], [2.058, 10.088, 25.679], [3.294, 4.442, 17.561], [6.357, 3.364, 14.586], [7.702, 10.149, 20.345], [6.914, 8.857, 18.942], [10.119, 6.588, 25.613], [4.873, 6.589, 25.635], [9.208, 10.169, 21.985], [5.655, 7.267, 18.934], [3.726, 10.163, 22.009], [8.732, 8.245, 17.934], [4.085, 4.131, 19.509], [7.63, 4.574, 20.972], [8.75, 3.088, 24.139], [5.64, 2.748, 19.059], [2.385, 1.339, 23.864], [10.161, 4.835, 23.661], [2.423, 8.954, 16.43], [2.388, 8.341, 23.865], [4.911, 4.842, 23.676], [8.624, 1.218, 14.593], [10.117, 10.093, 25.612], [7.632, 1.336, 23.86], [10.051, 6.421, 17.743], [4.652, 2.956, 15.182], [2.332, 6.206, 17.821], [3.934, 7.702, 14.761], [6.419, 1.089, 19.739], [5.029, 6.596, 15.648], [8.784, 10.182, 17.13], [9.148, 1.067, 19.809], [0.408, 5.364, 13.612], [9.0, 10.026, 15.129], [1.214, 7.417, 17.046], [7.297, 3.94, 19.038], [4.552, 4.909, 21.507], [1.939, 8.473, 13.948], [9.021, 6.321, 13.815], [4.174, 9.686, 16.398], [9.088, 8.539, 19.965], [4.111, 4.945, 15.416], [8.416, 4.121, 16.532], [1.269, 9.237, 21.07], [2.454, 2.658, 20.249], [4.241, 0.135, 17.805], [7.471, 0.17, 11.004], [6.49, 10.19, 21.862], [0.082, 3.852, 15.176], [1.295, 1.875, 14.065], [8.458, 3.297, 14.401], [0.465, 1.581, 16.602], [3.052, 5.828, 11.474], [1.837, 1.83, 11.445], [1.827, 3.534, 18.732], [0.996, 3.22, 21.523], [0.991, 6.863, 15.354], [4.708, 0.672, 15.105], [4.905, 5.903, 17.583], [0.089, 0.48, 18.249], [8.696, 5.043, 18.008], [5.36, 8.256, 16.88]]}, "structure_after_r2SCAN": {"cell_angstrom": [10.5, 10.5, 31.0], "elements": "O O O O O Si Si O O O O O O O Si O O Si O O O Si Si Si Si O O Si O O O Si O Si O O O O O O O Si O O O Si O Si O O Si Si O O Si O Si O O Si Si O O O Si O Si O O Si O Si Hf Hf Hf Hf Hf O O O O Hf O O Hf O Hf Hf Hf O O O O Hf O Hf O O O O O O O O O O O O O O O Hf Hf O Hf O Hf O O O Hf O Hf O O O O Hf O Hf O Hf Hf Hf O O O O O O O O O Hf O O O Nb O O Tm Nb Nb O Tm Tm O Nb O O O O Nb O O O O O Tm O Tm O O O O O O Tm Nb O", "tags": "111011110011111000011110100010110000011011011000010000010010110001100001212121212122212122111222111222212211211212212212111122111111212212212211111111111111111111111111111111111111", "positions_angstrom": [[1.581, 6.919, 12.764], [7.233, 7.86, 11.431], [2.251, 4.58, 10.028], [6.349, 4.383, 5.799], [6.913, 9.07, 9.141], [0.967, 2.774, 15.519], [2.099, 2.637, 12.849], [5.148, 6.126, 11.732], [3.03, 7.819, 6.151], [0.044, 4.913, 8.53], [0.434, 0.551, 9.619], [7.583, 5.179, 11.197], [6.507, 6.932, 14.885], [3.703, 2.329, 13.408], [7.987, 7.532, 14.502], [4.617, 9.996, 6.32], [5.6, 1.878, 5.805], [1.66, 4.864, 8.586], [2.139, 3.711, 7.554], [2.403, 3.336, 16.108], [2.472, 7.454, 10.371], [6.473, 1.421, 11.416], [2.48, 8.726, 9.478], [7.954, 4.515, 6.063], [6.52, 6.402, 10.987], [3.749, 8.804, 8.5], [10.024, 2.492, 7.485], [2.183, 3.877, 5.933], [5.464, 2.188, 10.398], [4.959, 3.397, 7.879], [7.431, 2.616, 11.995], [8.397, 3.803, 11.324], [3.728, 3.622, 5.503], [8.817, 10.15, 6.199], [9.662, 0.844, 5.468], [1.021, 2.878, 5.337], [1.15, 9.013, 8.498], [5.556, 0.716, 12.589], [6.372, 6.513, 9.368], [2.187, 6.271, 7.991], [9.456, 3.997, 12.535], [1.954, 0.937, 10.11], [5.723, 0.973, 8.278], [9.307, 8.948, 10.191], [7.302, 6.759, 18.03], [6.803, 7.678, 8.35], [1.872, 5.429, 5.524], [10.202, 9.527, 8.982], [5.679, 7.827, 7.181], [2.6, 10.002, 10.524], [5.149, 3.364, 6.251], [10.038, 2.383, 5.857], [9.385, 9.998, 7.701], [8.171, 4.303, 7.679], [5.798, 0.552, 6.696], [3.157, 1.659, 9.185], [9.48, 3.697, 8.427], [8.848, 3.365, 5.317], [0.035, 9.805, 14.563], [4.233, 8.568, 6.986], [7.705, 9.145, 10.539], [9.015, 3.262, 9.93], [7.244, 10.468, 6.316], [8.555, 5.945, 5.547], [9.135, 7.288, 6.266], [2.03, 4.225, 12.854], [4.726, 2.099, 8.92], [8.223, 7.359, 7.625], [0.26, 7.228, 6.444], [1.817, 6.752, 6.479], [8.934, 8.699, 5.465], [4.394, 0.834, 13.646], [0.684, 1.612, 25.266], [9.949, 1.782, 21.471], [3.278, 3.362, 24.182], [2.833, 8.673, 21.347], [8.527, 6.862, 24.158], [1.027, 1.428, 20.136], [2.162, 5.11, 23.886], [5.988, 6.296, 20.555], [7.407, 5.113, 23.874], [-0.162, 5.269, 21.625], [4.649, 3.366, 25.655], [7.091, 10.356, 25.692], [5.943, 1.61, 25.278], [8.673, 6.561, 21.996], [3.279, 6.864, 24.179], [4.948, 1.354, 21.62], [8.525, 10.362, 24.157], [1.836, 3.359, 25.703], [9.241, 5.042, 19.927], [7.861, 9.055, 13.874], [8.598, 8.107, 15.935], [5.944, 5.112, 25.275], [9.894, 3.361, 25.633], [0.688, 5.109, 25.268], [8.702, 3.434, 21.991], [3.33, 10.187, 13.98], [0.791, 6.911, 21.335], [4.688, 1.618, 23.696], [4.689, 8.612, 23.695], [7.092, 6.862, 25.689], [1.834, 6.862, 25.695], [3.806, 1.82, 19.944], [7.408, 8.611, 23.871], [9.936, 1.615, 23.677], [3.311, 3.29, 22.003], [5.896, 3.531, 21.296], [9.936, 8.616, 23.678], [4.794, 3.264, 17.259], [3.841, 8.356, 19.729], [5.945, 8.609, 25.273], [9.983, 8.49, 21.549], [7.092, 3.363, 25.691], [0.688, 8.613, 25.266], [3.311, 6.899, 22.122], [3.277, 10.365, 24.178], [4.648, 10.365, 25.65], [0.142, 9.028, 17.945], [1.833, 10.362, 25.699], [3.118, 4.672, 17.554], [6.254, 3.723, 14.619], [7.493, 10.417, 20.317], [6.729, 9.126, 18.908], [9.895, 6.863, 25.633], [4.648, 6.863, 25.655], [8.979, 10.435, 22.004], [5.446, 7.561, 18.917], [3.514, 10.44, 22.041], [8.566, 8.479, 17.913], [3.875, 4.368, 19.535], [7.412, 4.876, 20.986], [8.525, 3.363, 24.158], [5.452, 3.04, 19.092], [2.16, 1.614, 23.883], [9.936, 5.11, 23.68], [2.179, 9.002, 16.209], [2.163, 8.616, 23.885], [4.686, 5.116, 23.695], [8.458, 1.404, 14.621], [9.892, 10.368, 25.632], [7.407, 1.611, 23.88], [9.852, 6.625, 17.755], [4.582, 3.232, 15.224], [2.104, 6.398, 17.729], [3.745, 7.712, 14.605], [6.213, 1.352, 19.738], [4.851, 6.847, 15.684], [8.644, 10.386, 17.117], [8.958, 1.324, 19.815], [0.284, 5.487, 13.535], [8.869, 10.202, 15.088], [0.983, 7.59, 16.924], [7.088, 4.224, 19.074], [4.329, 5.181, 21.507], [1.775, 8.588, 13.898], [8.81, 6.339, 13.891], [3.846, 9.973, 16.171], [8.926, 8.832, 19.943], [3.947, 5.162, 15.519], [8.305, 4.291, 16.578], [1.056, 9.49, 21.096], [2.249, 2.891, 20.254], [3.463, 0.491, 17.495], [7.426, 0.167, 11.034], [6.284, 10.451, 21.851], [-0.023, 3.991, 15.141], [1.276, 1.995, 14.101], [8.348, 3.512, 14.396], [0.347, 1.753, 16.592], [3.031, 5.854, 11.483], [1.876, 1.811, 11.508], [1.626, 3.764, 18.752], [0.784, 3.49, 21.522], [0.727, 7.009, 15.235], [4.926, 1.04, 15.215], [4.689, 6.185, 17.644], [-0.054, 0.662, 18.235], [8.494, 5.289, 18.01], [5.011, 8.575, 16.852]]}, "notes_on_the_results": {"known_limit": "Where our DFT code holds a lanthanide's 4f shell in the core, it uses pslibrary's PAW files with an added f projector. That projector was set by agreement with VASP, so a repeat in VASP isn't wholly independent. "}, "run_times": ["melt and quench of 2 cells with the learned potential PET-MAD, 64 runs (180 atoms): 2,581 to 5,042 s each on 4 vCPUs (AMD EPYC, Intel Xeon).", "r²SCAN relaxation in our DFT code, 128 runs (180 atoms): 157 to 736 s each on 16 vCPUs (AMD EPYC, Intel Xeon).", "HSE06 single point in our DFT code, 4 runs (180 atoms): 952 to 1,019 s each on 16 vCPUs (AMD EPYC)."]}